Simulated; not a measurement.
{"formula": "Y2O2S", "space_group": "P-3m1", "property": "point defect", "of": {"defect": "Cr on Y's site"}, "method": {"name": "r²SCAN supercell at one k-point, searched from several starting structures in PBEsol, relaxed in VASP, given its energies by single points in our DFT code, corrected for its size, and set against HSE06's band edges", "program": "VASP 6.6.1 for the supercells' structures, with our DFT code for their energies, our DFT code for the band edges and the permittivity, and pydefect 0.10.1 for the correction", "known_error": "Twenty-nine levels of Ti to Cu, nearly all in tetrahedral semiconductors, were 0.2 eV from measured ones on average, but both in gaps of over 3.5 eV were 0.8 too high; formation energies were 0.5 eV off for Schottky and Frenkel pairs, nearly all in halides, and a like calculation of neutral oxygen vacancies was 0.8 eV off. All those tests but the oxygen vacancies' had VASP's energies for the supercells, and not our DFT code's. The cells weren't relaxed again in our DFT code, which would usually change the energies only slightly. A capture's relaxation and emission peak are more sensitive to that."}, "notes": ["Charges from +3 to −3 were calculated, in a supercell of 60 atoms whose images lie 10.1 Å apart. There, at one mean-value k-point, away from Γ, VASP relaxed 42 defect structures with PBEsol, and then, with r²SCAN, the best at each charge that the defect held. A relaxation stops, often at its first step in the second functional, once it is predicted to gain under 4 meV more in the first or 8 meV in the second, and that gain is counted. One that runs out of steps may have up to 50 meV left. The size correction (after Kumagai and Oba) uses a static permittivity of 13.1 to 13.6 by axis.", "The remaining notes are on the crystal's structure and ground state.", "The gap in r²SCAN is typically 20 to 30% too narrow, by our tests."], "caution": "Some of these results are doubtful; see the notes after them.", "structure": {"cell": {"a": 3.792, "c": 6.6}, "sites": [["Y", "2d", "1/3", "2/3", 0.2831], ["O", "2d", "1/3", "2/3", 0.6292], ["S", "1a", 0, 0, 0]], "relaxed_in": "r²SCAN", "starting_structure": "a calculated one from the Materials Project"}, "values": {"host_band_gap_eV": 4.14, "stable_charges": [2, 1, 0, -1, -2], "transition_levels": [{"charges": "+2/+1", "above_valence_band_eV": 0.07, "below_conduction_band_eV": 4.06}, {"charges": "+1/0", "above_valence_band_eV": 1.5, "below_conduction_band_eV": 2.64}, {"charges": "0/-1", "above_valence_band_eV": 1.97, "below_conduction_band_eV": 2.17}, {"charges": "-1/-2", "above_valence_band_eV": 3.96, "below_conduction_band_eV": 0.18}], "formation_energy_with_fermi_level_at_valence_band_top_eV": {"+3": 1.21, "+2": 0.49, "+1": 0.56, "0": 2.06, "-1": 4.02, "-2": 7.98, "-3": 12.62}, "formation_energy_with_fermi_level_in_mid_gap_eV": 1.95, "growth_for_these_energies": {"favours_the_defect": "most", "chemical_potentials_from_elements_at_0_K_eV": {"Cr": -0.53, "Y": -4.38}, "in_equilibrium_with": ["solid Cr₂S₃ from the Materials Project", "solid YCrO₃ from the Materials Project"]}, "unpaired_electrons": {"+2": 1, "+1": 2, "0": 3, "-1": 4, "-2": 3}, "capture_of_a_carrier": {"charge_before": 0, "captures": "electron", "zero_phonon_line_eV": 2.17, "relaxation_energy_eV": 1.07, "mean_phonon_energy_meV": 54, "huang_rhys_factor": 20.0, "classical_barrier_to_nonradiative_capture_eV": 0.29, "emission_peak_if_radiative_eV": 1.1, "emission_width_at_300_K_eV": 0.64}}, "ground_state": {"method": "r²SCAN", "program": "our DFT code", "energy_above_hull_meV_per_atom": 0, "magnetic_order": "none"}, "notes_on_the_results": {"notes": ["Aligned by the mean electrostatic potential, HSE06's valence-band top lies 0.45 eV below r²SCAN's, and its conduction-band bottom 0.27 eV above r²SCAN's, whose gap is 3.42 eV with the supercell's settings. Unless it is said below, a deep level stays put while those edges move, so its depth changes by that edge's shift.", "The formation energies and levels are from single points in our DFT code with r²SCAN, at the same k-point, on the structures that VASP relaxed: the perfect cell's and the defect's at charges of +3, +2, +1, 0, −1, −2 and −3. The elements' energies are our DFT code's too, as the chemical potentials are. The structures, the spins, the orbitals that decide which states count and the relaxation that follows a capture are VASP's. So are r²SCAN's own gap and band edges above.", "At a charge of +2, with one unpaired electron and 72% of the atoms' spin on one Cr, it has 4 O at 1.76 to 1.85 Å, where Y had 4 O at 2.27 Å and 3 S at 2.88 Å (of which 3 S are now 3.28 to 3.32 Å away), and lies 0.6 Å off the site. At a charge of +1, with two unpaired electrons and 94% of the atoms' spin on one Cr, it has 4 O at 1.81 to 1.87 Å, where Y had 4 O at 2.27 Å and 3 S at 2.88 Å (of which 3 S are now 3.33 Å away), and lies 0.6 Å off the site. At a charge of 0, with three unpaired electrons and 97% of the atoms' spin on one Cr, it has 3 O at 1.91 to 2.08 Å and 3 S at 2.54 to 3.07 Å, where Y had 4 O at 2.27 Å and 3 S at 2.88 Å (of which 1 O is now 2.85 Å away), and lies 0.4 Å off the site. At a charge of −1, with four unpaired electrons and 95% of the atoms' spin on one Cr, it has 3 O at 2.02 Å and 1 S at 2.53 Å, where Y had 4 O at 2.27 Å and 3 S at 2.88 Å (of which 1 O is now 3.11 Å away and 2 S are now 3.39 Å away), and lies 0.7 Å off the site. At a charge of −2, with three unpaired electrons and 90% of the atoms' spin on one Cr, it has 3 O at 2.00 Å and 1 S at 2.54 Å, where Y had 4 O at 2.27 Å and 3 S at 2.88 Å (of which 1 O is now 3.32 Å away and 2 S are now 3.54 Å away), and lies 0.9 Å off the site.", "At a charge of 0 the defect can capture an electron from the conduction-band bottom, which frees 2.17 eV. The atoms then move, by 2.9 amu^½ Å in mass-weighted distance, and give 1.07 eV to phonons, so the emission peaks at 1.10 eV. Of that relaxation, 0.27 eV is the correction for the cell's size, mostly for the ions' polarisation beyond it. The motion and its forces are only those within the cell. By the forces that set off that motion, the phonons' mean energy is 54 meV, and so the Huang–Rhys factor is 20. That makes the band 0.56 eV wide at half its height in the cold, and 0.64 eV at 300 K. The two states' parabolas cross 0.29 eV up, which is the classical barrier to capture without light. Any error in HSE06's gap passes into these energies. Stiff modes rule the phonons' mean energy, so the Huang–Rhys factor is a lower bound. This isn't the light of a transition within Cr's own d or f shells, which wasn't calculated. In our tests in GaN, this method's emission peaks were 0.15 to 0.9 eV too low.", "Where Cr has a partly filled d or f shell, its levels are less sure, since r²SCAN misplaces such a shell. That near the valence-band top, and at so high a charge, (+2/+1) may not lie in the gap at all, given the error of the correction for the cell's size. That near the conduction-band bottom, and at so high a charge, (−1/−2) may not lie in the gap at all, given the error of the correction for the cell's size.", "O₂ is taken as no richer than at 1000 K and 1 bar, and all else is at 0 K. With the Fermi level less than 0.15 eV below the conduction-band bottom its energy is below zero, so it would form until it had pushed the Fermi level back.", "At a charge of +3 and −3, where it isn't stable, the last carriers may be the band's own, which only so small a cell holds near the defect. The level (+2/+1) lies inside r²SCAN's own valence band, and would leave the gap if it moved with that edge to HSE06's. The level (−1/−2) lies inside r²SCAN's own conduction band, and would leave the gap if it moved with that edge to HSE06's. Only the nearest neighbours are listed, so longer bonds may be left out. HSE06 often makes so wide a gap too narrow, by a few tenths of an eV or, in the widest, by over 2 eV, so levels may lie further from one edge or both than is given, and one just inside the true gap may be missed. The edges' error also passes into the formation energies of charged states, and of those with a shallow or localised carrier."]}, "run_times": {"this_property": ["Our DFT code, r²SCAN single point, 9 runs: from 5 s (5 atoms, 144 k-points) to 64 s (60 atoms, 1 k-point, spin-polarised, charged cell) on 4 vCPUs (Intel Xeon), summing to 6.1 min.", "Our DFT code, HSE06 single point with band energies (5 atoms, 75 k-points, bands at 3 k-points): 10 s on 16 vCPUs (AMD EPYC).", "Our DFT code, r²SCAN single point with band energies (5 atoms, 288 k-points, bands at 4 k-points): 6 s on 4 vCPUs (AMD EPYC).", "Our DFT code, r²SCAN DFPT Γ-point phonons, permittivity and Born charges with their ground state (5 atoms, 144 k-points, further k-points of its own for the field's response): 19 s on 4 vCPUs (AMD EPYC).", "pydefect, finite-size charge corrections, 47 runs: 2 to 4 s each on 4 vCPUs, summing to 2.0 min.", "Its runs, timed or not, include those on the perfect crystal, and any on an element, but not those behind its hull of competing phases."]}}